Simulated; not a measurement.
{"formula": "Cs2Sn(NH2)6", "space_group": "P-3", "property": "point defect", "of": {"defect": "Sn on N's site"}, "method": {"name": "r²SCAN+rVV10 supercell at one k-point, searched from several starting structures in PBEsol, corrected for its size, and set against HSE06's band edges", "program": "VASP 6.6.1, with our DFT code for the band edges and the permittivity, and pydefect 0.10.1 for the correction"}, "notes": ["Charges from +3 to −1 were calculated, in a supercell of 126 atoms whose images lie 11.9 Å apart. There, at one mean-value k-point, away from Γ, VASP relaxed 19 defect structures with PBEsol, and then, with r²SCAN+rVV10, the best at each charge that the defect held. A relaxation stops, often at its first step in the second functional, once it is predicted to gain under 4 meV more in the first or 8 meV in the second, and that gain is counted. One that runs out of steps may have up to 50 meV left. The size correction (after Kumagai and Oba) uses a static permittivity of 5.7 to 6.5 by axis.", "The remaining notes are on the crystal's structure and ground state.", "The gap in r²SCAN+rVV10 is typically 20 to 30% too narrow, by our tests."], "caution": "Some of these results are doubtful; see the notes after them.", "structure": {"cell": {"a": 6.869, "c": 5.554}, "sites": [["Cs", "2d", "1/3", "2/3", 0.2402], ["Sn", "1a", 0, 0, 0], ["N", "6g", 0.1071, 0.3028, 0.7824], ["H", "6g", 0.0682, 0.2584, 0.6064], ["H", "6g", 0.1269, 0.7226, 0.7853]], "relaxed_in": "r²SCAN+rVV10", "starting_structure": "a calculated one from the Materials Project"}, "values": {"stable_charges": null, "transition_levels": null, "formation_energy_with_fermi_level_at_valence_band_top_eV": null, "formation_energy_with_fermi_level_in_mid_gap_eV": null}, "ground_state": {"method": "r²SCAN+rVV10", "program": "our DFT code", "energy_above_hull_meV_per_atom": 0, "magnetic_order": "none"}, "notes_on_the_results": {"notes": ["The band edges are HSE06's, by our DFT code, 4.2 eV apart. Aligned by the mean electrostatic potential, HSE06's valence-band top lies 0.59 eV below r²SCAN+rVV10's, and its conduction-band bottom 0.28 eV above r²SCAN+rVV10's, whose gap is 3.38 eV with the supercell's settings. These values leave out spin–orbit coupling, which narrows the ground state's gap by 0.03 eV. Unless it is said below, a deep level stays put while those edges move, so its depth changes by that edge's shift.", "The defect's levels aren't settled, since at a charge of +3, +1 and 0 a run didn't finish or didn't settle.", "The study goes on without counting those runs of the defect, so none of the numbers below is settled. As the Fermi level rises through the gap, the defect's charge goes from +3 to +1, then 0, then −1. (+3/+1) lies 1.81 eV above the valence-band top and 2.44 eV below the conduction-band bottom. It takes more than one electron at once (negative U), and there the charge +2 lies 0.22 eV higher. (+1/0) lies 2.81 eV above the valence-band top and 1.44 eV below the conduction-band bottom. (0/−1) lies 2.86 eV above the valence-band top and 1.38 eV below the conduction-band bottom. A missing state could only deepen the acceptor level.", "At a charge of −1, it has 2 H at 1.75 Å, where N had 2 H at 1.02 Å, and lies 0.6 Å off the site, and 2 H atoms have moved 1.2 to 1.4 Å away from the defect's site. At a charge of 0, with one unpaired electron and 57% of the atoms' spin on one Sn, it has 2 H at 1.73 to 1.76 Å, where N had 2 H at 1.02 Å, and lies 0.6 Å off the site, and 2 H atoms have moved 1.5 Å away from the defect's site. At a charge of +1, it has 2 H at 1.75 to 2.03 Å, where N had 2 H at 1.02 Å, and lies 1.2 Å off the site, and 2 H atoms have moved 1.0 to 1.3 Å off their sites. At a charge of +3, it has 1 H at 1.77 Å and 1 N at 2.13 Å, where N had 2 H at 1.02 Å (of which 1 H is now 2.93 Å away), and lies 1.1 Å off the site, and one H atom has moved 4.2 Å off its site.", "Formation energy, not settled: 2.81 eV with the Fermi level in mid-gap (−2.93 eV at the valence-band top and 2.11 eV at the conduction-band bottom), with chemical potentials, counted from the elements at 0 K, of −0.09 eV for Sn and −0.37 eV for N, in equilibrium with solid Cs₄Sn₂₃ from the Materials Project, solid NH₃ from the Materials Project and solid Cs(NH₃)NH₂ from the Materials Project. By these energies the crystal can't form from H₂ and N₂ at 1000 K and 1 bar (−0.71 eV for H and −1.03 eV for N), so the growth that needs the least of those gases is taken, whether or not it is the best. Where the energy is below zero, the defect would form until it had moved the Fermi level.", "At a charge of −1 the defect can capture a hole from the valence-band top, which frees 2.86 eV. Its luminescence isn't settled, since its levels aren't, so these numbers are only for information. The atoms then move, by 5.1 amu^½ Å in mass-weighted distance, and give 0.89 eV to phonons, so the emission peaks at 1.97 eV. Of that relaxation, 0.28 eV is the correction for the cell's size, mostly for the ions' polarisation beyond it. The motion and its forces are only those within the cell. By the forces that set off that motion, the phonons' mean energy is 52 meV, and so the Huang–Rhys factor is 17. That makes the band 0.51 eV wide at half its height in the cold, and 0.58 eV at 300 K. The two states' parabolas cross 1.1 eV up, which is the classical barrier to capture without light. Any error in HSE06's gap passes into these energies.", "At a charge of +3, +1 and 0 at least one starting structure didn't settle, or rearranged the whole cell, and is left out.", "No charge more positive than +3 was calculated, though it may reach one, so a level may be missing, and the formation energy too high. Only the nearest neighbours are listed, so longer bonds may be left out."], "on_the_method": {"known_error": "This sort of defect wasn't checked systematically, but donors' levels deeper than 0.1 eV were 0.4 eV from measured ones on average, and anion vacancies' 0.6 eV; formation energies were 0.5 eV off for Schottky and Frenkel pairs, nearly all in halides, and a like calculation of neutral oxygen vacancies was 0.8 eV off."}}, "run_times": {"this_property": ["Our DFT code, r²SCAN single point (21 atoms, 4×4×4 k-mesh): 10 s on 4 vCPUs (AMD EPYC).", "Our DFT code, r²SCAN single point (21 atoms, 180 k-points): 7 s on 16 vCPUs (AMD EPYC).", "Our DFT code, r²SCAN single point with band energies (21 atoms, 4×4×4 k-mesh, bands at 62 k-points): 8 s on 16 vCPUs (AMD EPYC).", "Our DFT code, r²SCAN single point with band energies (21 atoms, 4×4×4 k-mesh, bands at 3 k-points): 8 s on 4 vCPUs (AMD EPYC).", "Our DFT code, HSE06 single point (21 atoms, 36 k-points): 24 s on 16 vCPUs (AMD EPYC).", "Our DFT code, r²SCAN single point with band energies (21 atoms, 96 k-points, bands at 4 k-points): 12 s on 4 vCPUs (Intel Xeon).", "Our DFT code, r²SCAN DFPT Γ-point phonons, permittivity and Born charges with their ground state (21 atoms, 4×4×4 k-mesh, further k-points of its own for the field's response): 22 s on 16 vCPUs (AMD EPYC).", "pydefect, finite-size charge corrections, 28 runs: 2 to 3 s each on 4 vCPUs, summing to 69 s.", "Its runs, timed or not, include those on the perfect crystal, and any on an element, but not those behind its hull of competing phases."]}}